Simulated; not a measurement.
{"material": "amorphous Zr₁O₁.₄₅N₀.₃₆ on SiGe", "family": "amorphous insulators on silicon, germanium and other cubic channels", "design": {"channel": "SiGe", "host": "Zr", "guest": null, "share": 0.4, "nitrogen": 0.2}, "what": "one periodic stack of amorphous Zr₁O₁.₄₅N₀.₃₆ and SiGe(001), with two interfaces", "formula": "Zr42Ge44N18O73Si44", "method": "A stack is periodic, with two abrupt interfaces on SiGe(001), and has no native oxide, interlayer, hydrogen or fixed charge. The insulator has just enough extra anions to take the electrons of the faces' cut bonds. The channel is an unstrained, ordered cell of eight atoms, and not a random alloy. The insulator was melted and quenched between the faces by the learned potential PET-MAD, with every mass set to 25 u, under restraints that keep the channel whole, its back bonds free of anions, the anions apart and the film unpolarised. Then r²SCAN relaxed it for up to about eight steps at one k-point, with the channel's inner planes held, and lined up the two sides by the potentials at their atoms. The insulator's edges are medians over 6 cells of the glass alone, which PET-MAD quenched and r²SCAN relaxed. They are from PBE0 with 1/ε∞ of exact exchange, in one snapshot of PET-MAD's zero-point and 300 K vibrations. The channel's edges are HSE06's at r²SCAN's lattice, with the valence edge raised as spin–orbit coupling raises r²SCAN's. The code is our DFT code, but for the channel's lattice and spin–orbit shift and the glass's ε∞, which are VASP's.", "check_against_measurements": {"summary": "This method failed its check, against internal photoemission from one group on 12 channels and photoemission from seven groups on silicon. Between channels, a change in the insulator's conduction edge over the channel's valence edge was 0.68 eV off (root mean square), where 0.5 was allowed and predicting no change gives 0.70. A change of insulator was 0.69 eV off for electrons, against 0.64, and 0.87 for holes, against 0.92. Without silica, both were about twice as far off as predicting no change. Against internal photoemission, the conduction edges of insulators other than silica lay 0.5 eV too low on silicon, on average, and 0.5 eV too high on germanium. Barriers for holes were 0.7 eV too high on average, and Al₂O₃'s and HfO₂'s on silicon 0.9 to 2.3 eV too high. Nine of the alloy channels weren't compared, SiGe among them. The channel's gap, which the barrier for electrons subtracts, is unchecked, as are the density, the permittivity and the bonds.", "properties": {}}, "caveats": ["The potential feels no long-range field, and it sets where the ions near the interface end up, and so the interface's dipole. Melting eight pairs again in r²SCAN moved their mean barriers by up to 0.7 eV, and the standard errors leave that out.", "A stack has a gap if r²SCAN gives it over 0.3 eV at its one k-point. The others are averaged in, and the mean is unsound if they are the majority.", "By our own rule, a cell is partly crystallised if its cations' strongest Bragg peak is over half a perfect crystal's. Glassy ones have 0.15 to 0.4 of it, and some lie between.", "The hybrid's gaps of these glasses can miss those of real films by about 2 eV either way. Silica's is 9.9 eV against a measured 8.9 (Afanas'ev and Stesmans, 2000)."], "this_stack": {"electron_barrier_ev": 0.984, "hole_barrier_ev": 2.274, "r2scan_gap_at_one_k_point_ev": 1.157}, "mean_of_all_stacks": {"electron_barrier_ev": 1.095, "hole_barrier_ev": 2.163, "percent_with_a_gap": 70.0}, "partly_crystallised": false, "strongest_bragg_peak_of_the_cations": 0.306, "mean_atom_of_the_channel_faces": {"bonds_to_insulator_anions": 2.062, "bonds_to_insulator_cations": 0.125, "bonds_along_the_face": 0.0, "share_with_under_four_bonds": 0.0}, "largest_force_left_ev_angstrom": 0.092, "quench_ps": 13.8, "structure_from_learned_potential": {"lattice_angstrom": [[11.106, 0.0, 0.0], [0.0, 11.106, 0.0], [0.0, 0.0, 30.348]], "sites_fractional": [["Si", 0.9973, 0.9775, 0.4537], ["Ge", 0.2709, 0.2736, 0.4565], ["Si", 0.9687, 0.4771, 0.4496], ["Ge", 0.2748, 0.7474, 0.4641], ["Si", 0.4831, 0.9785, 0.4646], ["Ge", 0.7695, 0.2643, 0.4657], ["Si", 0.4881, 0.4707, 0.4536], ["Ge", 0.7744, 0.7703, 0.4586], ["Si", 0.1191, 0.3729, 0.4106], ["Ge", 0.3826, 0.119, 0.4154], ["Si", 0.1318, 0.8598, 0.4136], ["Ge", 0.3872, 0.6202, 0.4117], ["Si", 0.6241, 0.3607, 0.4122], ["Ge", 0.8847, 0.126, 0.4144], ["Si", 0.6204, 0.8761, 0.4161], ["Ge", 0.865, 0.6216, 0.4078], ["Si", 0.0028, 0.2475, 0.3656], ["Ge", 0.2475, 0.9978, 0.3684], ["Si", 0.0028, 0.745, 0.3664], ["Ge", 0.2458, 0.5034, 0.3668], ["Si", 0.5022, 0.2413, 0.3666], ["Ge", 0.7454, 0.0035, 0.3691], ["Si", 0.506, 0.7516, 0.3671], ["Ge", 0.7376, 0.4944, 0.365], ["Si", 0.1223, 0.125, 0.3202], ["Ge", 0.3778, 0.375, 0.3202], ["Si", 0.1223, 0.625, 0.3202], ["Ge", 0.3778, 0.875, 0.3202], ["Si", 0.6223, 0.125, 0.3202], ["Ge", 0.8778, 0.375, 0.3202], ["Si", 0.6223, 0.625, 0.3202], ["Ge", 0.8778, 0.875, 0.3202], ["Si", 0.0027, 0.0, 0.2745], ["Ge", 0.2472, 0.25, 0.2745], ["Si", 0.0027, 0.5, 0.2745], ["Ge", 0.2472, 0.75, 0.2745], ["Si", 0.5027, 0.0, 0.2745], ["Ge", 0.7472, 0.25, 0.2745], ["Si", 0.5027, 0.5, 0.2745], ["Ge", 0.7472, 0.75, 0.2745], ["Si", 0.1223, 0.375, 0.2287], ["Ge", 0.3778, 0.125, 0.2287], ["Si", 0.1223, 0.875, 0.2287], ["Ge", 0.3778, 0.625, 0.2287], ["Si", 0.6223, 0.375, 0.2287], ["Ge", 0.8778, 0.125, 0.2287], ["Si", 0.6223, 0.875, 0.2287], ["Ge", 0.8778, 0.625, 0.2287], ["Si", 0.0027, 0.25, 0.183], ["Ge", 0.2472, 0.0, 0.183], ["Si", 0.0027, 0.75, 0.183], ["Ge", 0.2472, 0.5, 0.183], ["Si", 0.5027, 0.25, 0.183], ["Ge", 0.7472, 0.0, 0.183], ["Si", 0.5027, 0.75, 0.183], ["Ge", 0.7472, 0.5, 0.183], ["Si", 0.1223, 0.125, 0.1372], ["Ge", 0.3778, 0.375, 0.1372], ["Si", 0.1223, 0.625, 0.1372], ["Ge", 0.3778, 0.875, 0.1372], ["Si", 0.6223, 0.125, 0.1372], ["Ge", 0.8778, 0.375, 0.1372], ["Si", 0.6223, 0.625, 0.1372], ["Ge", 0.8778, 0.875, 0.1372], ["Si", 0.0012, 0.0026, 0.0898], ["Ge", 0.248, 0.2548, 0.0885], ["Si", 0.0011, 0.5059, 0.09], ["Ge", 0.2491, 0.7472, 0.091], ["Si", 0.5094, 0.9959, 0.0904], ["Ge", 0.7515, 0.2467, 0.0916], ["Si", 0.5014, 0.503, 0.0894], ["Ge", 0.7485, 0.75, 0.0867], ["Si", 0.1308, 0.397, 0.0431], ["Ge", 0.3925, 0.1297, 0.0464], ["Si", 0.1138, 0.8669, 0.0461], ["Ge", 0.3935, 0.6465, 0.0423], ["Si", 0.6295, 0.3735, 0.0471], ["Ge", 0.8838, 0.1325, 0.042], ["Si", 0.6257, 0.8777, 0.0384], ["Ge", 0.8786, 0.625, 0.039], ["Si", 0.991, 0.2867, 0.0018], ["Ge", 0.271, 0.9771, 0.009], ["Si", 0.0156, 0.739, 0.9922], ["Ge", 0.2357, 0.563, 0.9916], ["Si", 0.5301, 0.2412, 0.9992], ["Ge", 0.7343, 0.0339, 0.992], ["Si", 0.4998, 0.7786, 0.9833], ["Ge", 0.763, 0.4707, 0.993], ["N", 0.2401, 0.6825, 0.5184], ["O", 0.364, 0.7947, 0.8865], ["Zr", 0.6272, 0.6074, 0.5471], ["Zr", 0.8635, 0.0139, 0.6399], ["O", 0.4561, 0.6676, 0.6581], ["O", 0.2888, 0.0782, 0.8694], ["O", 0.3695, 0.8623, 0.9802], ["O", 0.2844, 0.6046, 0.8349], ["Zr", 0.7028, 0.4258, 0.8715], ["O", 0.2888, 0.7177, 0.7427], ["O", 0.7857, 0.0108, 0.9332], ["O", 0.1406, 0.6604, 0.6018], ["Zr", 0.9235, 0.0338, 0.7627], ["O", 0.1208, 0.513, 0.8814], ["Zr", 0.9528, 0.2722, 0.8241], ["O", 0.0517, 0.0316, 0.5016], ["N", 0.0563, 0.8271, 0.6719], ["O", 0.6814, 0.4715, 0.9407], ["O", 0.4834, 0.7285, 0.5486], ["O", 0.6731, 0.0094, 0.7896], ["O", 0.5656, 0.5539, 0.8719], ["O", 0.7364, 0.1515, 0.6345], ["O", 0.4708, 0.5068, 0.5761], ["O", 0.0126, 0.6622, 0.7514], ["O", 0.5613, 0.8753, 0.7117], ["Zr", 0.5706, 0.7354, 0.8871], ["N", 0.0559, 0.3772, 0.694], ["Zr", 0.3303, 0.629, 0.5771], ["O", 0.0225, 0.006, 0.896], ["O", 0.0565, 0.4132, 0.7977], ["O", 0.9918, 0.2145, 0.5617], ["Zr", 0.3936, 0.297, 0.7424], ["O", 0.5335, 0.7902, 0.8212], ["N", 0.6268, 0.1512, 0.9696], ["O", 0.0199, 0.0038, 0.5999], ["O", 0.2578, 0.9935, 0.5707], ["N", 0.8837, 0.8883, 0.4747], ["O", 0.5493, 0.8695, 0.9376], ["Zr", 0.9087, 0.7454, 0.6966], ["Zr", 0.2033, 0.0052, 0.8088], ["N", 0.3443, 0.9485, 0.7708], ["Zr", 0.9041, 0.2853, 0.6963], ["O", 0.7432, 0.2324, 0.5236], ["O", 0.747, 0.4767, 0.5699], ["Zr", 0.4232, 0.2122, 0.8524], ["N", 0.0832, 0.934, 0.7599], ["O", 0.2531, 0.0321, 0.9518], ["N", 0.7339, 0.7959, 0.8725], ["Zr", 0.6074, 0.7683, 0.6606], ["O", 0.7827, 0.1896, 0.847], ["Zr", 0.3737, 0.5716, 0.7045], ["O", 0.6094, 0.4118, 0.6448], ["O", 0.1044, 0.281, 0.8707], ["Zr", 0.9211, 0.9455, 0.539], ["O", 0.8961, 0.9135, 0.8246], ["Zr", 0.0183, 0.7866, 0.8033], ["O", 0.679, 0.6682, 0.6097], ["O", 0.3084, 0.5411, 0.9377], ["Zr", 0.7576, 0.5129, 0.6403], ["Zr", 0.4051, 0.3732, 0.6158], ["O", 0.0029, 0.8011, 0.5604], ["O", 0.2931, 0.258, 0.8033], ["Zr", 0.0801, 0.4916, 0.6346], ["O", 0.2488, 0.4652, 0.6016], ["Zr", 0.2244, 0.4231, 0.8317], ["O", 0.8522, 0.8587, 0.7478], ["Zr", 0.1338, 0.128, 0.9111], ["O", 0.8847, 0.385, 0.4813], ["Zr", 0.1828, 0.6818, 0.8894], ["O", 0.9326, 0.5969, 0.6549], ["O", 0.675, 0.1385, 0.7218], ["Zr", 0.0652, 0.6421, 0.5389], ["Zr", 0.5988, 0.2478, 0.6745], ["O", 0.8874, 0.3913, 0.8767], ["Zr", 0.0215, 0.3985, 0.9204], ["O", 0.2577, 0.956, 0.6628], ["O", 0.032, 0.5777, 0.4796], ["O", 0.9361, 0.0931, 0.6938], ["O", 0.0432, 0.1172, 0.8098], ["O", 0.5027, 0.1777, 0.7932], ["O", 0.5041, 0.5843, 0.7508], ["Zr", 0.6707, 0.134, 0.9006], ["N", 0.5814, 0.2964, 0.8834], ["O", 0.0093, 0.7362, 0.8713], ["Zr", 0.7203, 0.832, 0.8048], ["O", 0.7804, 0.9925, 0.5748], ["O", 0.7136, 0.6458, 0.694], ["Zr", 0.4705, 0.4654, 0.9252], ["O", 0.1889, 0.5739, 0.6837], ["N", 0.1898, 0.8278, 0.8297], ["N", 0.1249, 0.6646, 0.9625], ["O", 0.5717, 0.5294, 0.4903], ["O", 0.7806, 0.4188, 0.706], ["O", 0.7399, 0.7154, 0.5119], ["Zr", 0.4143, 0.8932, 0.5564], ["Zr", 0.5168, 0.0166, 0.7466], ["Zr", 0.3774, 0.0834, 0.6369], ["O", 0.0116, 0.4818, 0.5658], ["O", 0.521, 0.6566, 0.9518], ["N", 0.899, 0.3895, 0.9748], ["O", 0.572, 0.3414, 0.7404], ["Zr", 0.8796, 0.3515, 0.5593], ["O", 0.5158, 0.0587, 0.8816], ["Zr", 0.2032, 0.8651, 0.716], ["O", 0.3177, 0.7959, 0.6025], ["Zr", 0.1418, 0.8546, 0.6134], ["O", 0.7909, 0.8602, 0.658], ["N", 0.0745, 0.2439, 0.957], ["Zr", 0.356, 0.7607, 0.8035], ["Zr", 0.6228, 0.1006, 0.577], ["O", 0.381, 0.3844, 0.472], ["O", 0.452, 0.3308, 0.9675], ["O", 0.7152, 0.406, 0.8041], ["N", 0.3904, 0.3917, 0.6827], ["Zr", 0.6901, 0.2217, 0.7823], ["O", 0.9305, 0.8143, 0.9588], ["O", 0.3768, 0.8805, 0.4814], ["Zr", 0.3916, 0.9511, 0.9156], ["N", 0.4356, 0.1428, 0.7005], ["O", 0.2285, 0.2269, 0.5096], ["O", 0.3568, 0.3725, 0.876], ["Zr", 0.8905, 0.8743, 0.8988], ["O", 0.2757, 0.4572, 0.7609], ["Zr", 0.1573, 0.1472, 0.5602], ["Zr", 0.1056, 0.5004, 0.7385], ["N", 0.5083, 0.2113, 0.6109], ["O", 0.7477, 0.6592, 0.7854], ["N", 0.8751, 0.2266, 0.7636], ["O", 0.265, 0.2141, 0.6098], ["N", 0.5162, 0.9684, 0.6053], ["O", 0.8891, 0.3657, 0.628], ["Zr", 0.6727, 0.5272, 0.751], ["O", 0.5289, 0.0235, 0.514]]}, "structure_after_r2scan": {"lattice_angstrom": [[11.106, 0.0, 0.0], [0.0, 11.106, 0.0], [0.0, 0.0, 30.348]], "sites_fractional": [["Si", 0.9885, 0.9788, 0.4562], ["Ge", 0.2704, 0.2758, 0.4556], ["Si", 0.973, 0.4798, 0.4503], ["Ge", 0.2698, 0.7493, 0.4665], ["Si", 0.4789, 0.9801, 0.4657], ["Ge", 0.7721, 0.2679, 0.4645], ["Si", 0.4851, 0.4716, 0.4544], ["Ge", 0.7678, 0.7692, 0.4599], ["Si", 0.1198, 0.3734, 0.4106], ["Ge", 0.3817, 0.1212, 0.4157], ["Si", 0.1279, 0.8632, 0.4164], ["Ge", 0.3834, 0.6231, 0.4136], ["Si", 0.6234, 0.3638, 0.4128], ["Ge", 0.8847, 0.1274, 0.4144], ["Si", 0.6173, 0.8757, 0.4174], ["Ge", 0.8652, 0.623, 0.4094], ["Si", 0.003, 0.2485, 0.3653], ["Ge", 0.2465, 0.9968, 0.3688], ["Si", 0.0026, 0.7464, 0.3671], ["Ge", 0.2464, 0.504, 0.3668], ["Si", 0.5032, 0.2425, 0.3665], ["Ge", 0.7444, 0.0023, 0.3692], ["Si", 0.5036, 0.7515, 0.3674], ["Ge", 0.7392, 0.4954, 0.3652], ["Si", 0.1223, 0.125, 0.3202], ["Ge", 0.3778, 0.375, 0.3202], ["Si", 0.1223, 0.625, 0.3202], ["Ge", 0.3778, 0.875, 0.3202], ["Si", 0.6223, 0.125, 0.3202], ["Ge", 0.8778, 0.375, 0.3202], ["Si", 0.6223, 0.625, 0.3202], ["Ge", 0.8778, 0.875, 0.3202], ["Si", 0.0027, 0.0, 0.2745], ["Ge", 0.2472, 0.25, 0.2745], ["Si", 0.0027, 0.5, 0.2745], ["Ge", 0.2472, 0.75, 0.2745], ["Si", 0.5027, 0.0, 0.2745], ["Ge", 0.7472, 0.25, 0.2745], ["Si", 0.5027, 0.5, 0.2745], ["Ge", 0.7472, 0.75, 0.2745], ["Si", 0.1223, 0.375, 0.2287], ["Ge", 0.3778, 0.125, 0.2287], ["Si", 0.1223, 0.875, 0.2287], ["Ge", 0.3778, 0.625, 0.2287], ["Si", 0.6223, 0.375, 0.2287], ["Ge", 0.8778, 0.125, 0.2287], ["Si", 0.6223, 0.875, 0.2287], ["Ge", 0.8778, 0.625, 0.2287], ["Si", 0.0027, 0.25, 0.183], ["Ge", 0.2472, 0.0, 0.183], ["Si", 0.0027, 0.75, 0.183], ["Ge", 0.2472, 0.5, 0.183], ["Si", 0.5027, 0.25, 0.183], ["Ge", 0.7472, 0.0, 0.183], ["Si", 0.5027, 0.75, 0.183], ["Ge", 0.7472, 0.5, 0.183], ["Si", 0.1223, 0.125, 0.1372], ["Ge", 0.3778, 0.375, 0.1372], ["Si", 0.1223, 0.625, 0.1372], ["Ge", 0.3778, 0.875, 0.1372], ["Si", 0.6223, 0.125, 0.1372], ["Ge", 0.8778, 0.375, 0.1372], ["Si", 0.6223, 0.625, 0.1372], ["Ge", 0.8778, 0.875, 0.1372], ["Si", 0.9991, 0.0027, 0.0905], ["Ge", 0.2474, 0.2548, 0.0898], ["Si", 0.9995, 0.5052, 0.0905], ["Ge", 0.2479, 0.7479, 0.0915], ["Si", 0.5072, 0.9965, 0.0905], ["Ge", 0.7514, 0.2461, 0.0922], ["Si", 0.5002, 0.5028, 0.0899], ["Ge", 0.7475, 0.7507, 0.0877], ["Si", 0.1293, 0.3941, 0.0443], ["Ge", 0.3876, 0.1291, 0.0466], ["Si", 0.1093, 0.8653, 0.0468], ["Ge", 0.3886, 0.6423, 0.0426], ["Si", 0.6268, 0.3719, 0.0483], ["Ge", 0.8816, 0.1301, 0.042], ["Si", 0.6225, 0.8746, 0.0388], ["Ge", 0.8739, 0.6231, 0.0399], ["Si", 0.989, 0.2858, 0.0041], ["Ge", 0.2653, 0.9749, 0.0115], ["Si", 0.011, 0.7365, 0.994], ["Ge", 0.2287, 0.5591, 0.9938], ["Si", 0.5271, 0.2404, 0.0012], ["Ge", 0.728, 0.032, 0.994], ["Si", 0.492, 0.7741, 0.9862], ["Ge", 0.76, 0.4666, 0.9945], ["N", 0.238, 0.6937, 0.523], ["O", 0.3547, 0.7907, 0.8901], ["Zr", 0.6176, 0.6096, 0.5485], ["Zr", 0.8439, 0.0067, 0.6424], ["O", 0.4374, 0.6552, 0.6575], ["O", 0.2793, 0.0735, 0.8718], ["O", 0.3618, 0.8591, 0.9834], ["O", 0.2789, 0.6001, 0.8369], ["Zr", 0.6945, 0.4238, 0.8732], ["O", 0.2753, 0.7173, 0.7426], ["O", 0.7773, 0.0054, 0.9355], ["O", 0.1324, 0.6608, 0.6043], ["Zr", 0.9092, 0.027, 0.7666], ["O", 0.1125, 0.5098, 0.8827], ["Zr", 0.9431, 0.2673, 0.8256], ["O", 0.033, 0.0333, 0.5055], ["N", 0.0472, 0.8201, 0.6746], ["O", 0.6791, 0.4694, 0.9421], ["O", 0.4767, 0.7326, 0.5547], ["O", 0.672, 0.0003, 0.7887], ["O", 0.5566, 0.5502, 0.8743], ["O", 0.727, 0.1517, 0.6385], ["O", 0.4608, 0.5075, 0.5764], ["O", 0.9972, 0.6504, 0.7541], ["O", 0.5451, 0.8687, 0.7123], ["Zr", 0.5576, 0.7317, 0.8893], ["N", 0.0376, 0.3681, 0.6947], ["Zr", 0.3245, 0.633, 0.5836], ["O", 0.0132, 0.0008, 0.8995], ["O", 0.0472, 0.4066, 0.8002], ["O", 0.9905, 0.2238, 0.5661], ["Zr", 0.3785, 0.2883, 0.7439], ["O", 0.5221, 0.7876, 0.823], ["N", 0.623, 0.1505, 0.9717], ["O", 0.9958, 0.9989, 0.6023], ["O", 0.2356, 0.988, 0.5702], ["N", 0.8739, 0.89, 0.4759], ["O", 0.5402, 0.8644, 0.9404], ["Zr", 0.8989, 0.7384, 0.6984], ["Zr", 0.1928, 0.9975, 0.8115], ["N", 0.3342, 0.9443, 0.7732], ["Zr", 0.8873, 0.271, 0.6963], ["O", 0.747, 0.2345, 0.5221], ["O", 0.7364, 0.4759, 0.5711], ["Zr", 0.4143, 0.2068, 0.8544], ["N", 0.0729, 0.9283, 0.7629], ["O", 0.244, 0.029, 0.9546], ["N", 0.7221, 0.792, 0.875], ["Zr", 0.594, 0.7528, 0.6642], ["O", 0.7732, 0.1824, 0.8483], ["Zr", 0.3537, 0.5641, 0.7062], ["O", 0.5907, 0.4168, 0.6459], ["O", 0.0956, 0.2766, 0.8724], ["Zr", 0.9018, 0.9396, 0.5414], ["O", 0.8869, 0.9053, 0.8278], ["Zr", 0.007, 0.7795, 0.8043], ["O", 0.67, 0.6644, 0.6124], ["O", 0.2985, 0.5311, 0.9401], ["Zr", 0.7469, 0.505, 0.6406], ["Zr", 0.399, 0.3742, 0.6168], ["O", 0.991, 0.7981, 0.562], ["O", 0.2853, 0.2551, 0.8056], ["Zr", 0.0669, 0.4856, 0.6359], ["O", 0.2409, 0.4671, 0.6057], ["Zr", 0.216, 0.4206, 0.8334], ["O", 0.8492, 0.8427, 0.753], ["Zr", 0.125, 0.1242, 0.9132], ["O", 0.8869, 0.3882, 0.4814], ["Zr", 0.1758, 0.6789, 0.8903], ["O", 0.9192, 0.5902, 0.6574], ["O", 0.6599, 0.138, 0.7242], ["Zr", 0.062, 0.6428, 0.5408], ["Zr", 0.5878, 0.2537, 0.6775], ["O", 0.8779, 0.3849, 0.8789], ["Zr", 0.0146, 0.3947, 0.9215], ["O", 0.2353, 0.9675, 0.6642], ["O", 0.0398, 0.5761, 0.4812], ["O", 0.9189, 0.08, 0.6973], ["O", 0.0305, 0.1109, 0.8123], ["O", 0.4951, 0.166, 0.7962], ["O", 0.4864, 0.5838, 0.7524], ["Zr", 0.663, 0.1299, 0.9027], ["N", 0.5733, 0.2928, 0.8853], ["O", 0.0005, 0.7303, 0.8727], ["Zr", 0.7104, 0.8229, 0.8071], ["O", 0.7603, 0.9864, 0.5777], ["O", 0.6996, 0.6325, 0.6967], ["Zr", 0.4608, 0.4612, 0.9265], ["O", 0.1719, 0.5646, 0.6865], ["N", 0.1817, 0.821, 0.8325], ["N", 0.1202, 0.662, 0.9644], ["O", 0.5659, 0.5322, 0.4918], ["O", 0.7555, 0.3967, 0.7054], ["O", 0.7322, 0.7191, 0.5144], ["Zr", 0.3958, 0.8932, 0.5569], ["Zr", 0.5099, 0.012, 0.7479], ["Zr", 0.3642, 0.0862, 0.6386], ["O", 0.003, 0.4849, 0.5679], ["O", 0.5094, 0.6516, 0.954], ["N", 0.8976, 0.3887, 0.9775], ["O", 0.5544, 0.3398, 0.7452], ["Zr", 0.8716, 0.3531, 0.5587], ["O", 0.5064, 0.0552, 0.8851], ["Zr", 0.1925, 0.8685, 0.7169], ["O", 0.3066, 0.8031, 0.6073], ["Zr", 0.1271, 0.8554, 0.6146], ["O", 0.7754, 0.8516, 0.663], ["N", 0.069, 0.2419, 0.9586], ["Zr", 0.3467, 0.756, 0.8029], ["Zr", 0.6068, 0.0983, 0.5786], ["O", 0.3778, 0.3864, 0.4738], ["O", 0.448, 0.3307, 0.9703], ["O", 0.7084, 0.4012, 0.8056], ["N", 0.3779, 0.3842, 0.6848], ["Zr", 0.6799, 0.2193, 0.7845], ["O", 0.922, 0.8072, 0.9607], ["O", 0.3723, 0.8824, 0.4827], ["Zr", 0.3828, 0.947, 0.9187], ["N", 0.4265, 0.1387, 0.7028], ["O", 0.2224, 0.2235, 0.5076], ["O", 0.3479, 0.3677, 0.8778], ["Zr", 0.8827, 0.8685, 0.9006], ["O", 0.2609, 0.4524, 0.7619], ["Zr", 0.1478, 0.1475, 0.5579], ["Zr", 0.0876, 0.4889, 0.7402], ["N", 0.5004, 0.2126, 0.6147], ["O", 0.7263, 0.6488, 0.7882], ["N", 0.8643, 0.2205, 0.7653], ["O", 0.2583, 0.2129, 0.6076], ["N", 0.4957, 0.9744, 0.6057], ["O", 0.8759, 0.3641, 0.6281], ["Zr", 0.653, 0.5195, 0.7526], ["O", 0.5205, 0.0266, 0.5156]]}, "definitions": "The barrier for holes is the channel's valence edge less the insulator's, and that for electrons is the insulator's conduction edge less the channel's. By our own rule, the glass's valence edge passes over one filled level for every 20 anions, which in oxides usually puts it 0.2 to 0.7 eV under the highest, and with nitrogen can put it further. Its conduction edge passes over up to as many empty levels that are spread over fewer than ten atoms.", "run_times": ["r²SCAN and HSE06 on the channel's crystal in our DFT code (8 atoms): 40 s on 16 vCPUs (AMD EPYC).", "melt, quench and vibrations of the glass with PET-MAD, 6 runs (101 atoms): 2,112 to 2,162 s each on 4 vCPUs (AMD EPYC).", "r²SCAN relaxation of the glass in our DFT code, 6 runs (101 atoms): 88 to 740 s each on 16 vCPUs (AMD EPYC).", "levels of the glass in our DFT code, once with HSE06 and twice with dielectric-dependent PBE0, 6 runs (101 atoms): 194 to 850 s each on 16 vCPUs (AMD EPYC, Intel Xeon).", "melt and quench of the insulator on the channel with PET-MAD, 10 runs (221 atoms): 585 to 2,025 s each on 16 vCPUs (AMD EPYC, Intel Xeon).", "r²SCAN relaxation of the stack in our DFT code, 10 runs (221 atoms): 168 to 364 s each on 16 vCPUs (AMD EPYC)."]}